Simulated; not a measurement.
{"formula": "Co2MnSn", "space_group": "Fm-3m", "property": "optical response and colour of a metal", "method": {"name": "r²SCAN", "program": "dft", "known_error": "In our tests on 21 metals, its reflectance near 633 nm missed the measured one by 4 percentage points in the median, but by 19 to 28 in copper, TiN and AuAl₂, and in an earlier test by 38 in VN."}, "notes": ["The spectrum is that of independent particles, without local fields or spin–orbit coupling. The free electrons' damping isn't calculated, but taken as 0.1 eV. The transitions between bands are smeared by 0.1 eV, and their lifetimes, which would smooth peaks and dips, are left out.", "A reflectance is a flat surface's at normal incidence, and the colour is that of its mirror reflection in daylight. They and ε are means over polarisations. The film is free-standing and has that mean ε, and the sunlight is AM1.5G. The sphere is far smaller than the wavelength, and a value for a range is a mean over photon energy.", "These are the figures of the magnetic order that is given, and can change much with that order. The plasma energy and colour can be far off if the moments are false.", "The lowest plasmon is taken as the first energy at which ε₁ rises through zero with an ε₂ under 2, or under 5 if that zero is sharp. The strongest peak of energy loss can lie far higher. Over 8 eV ε₁ often grazes zero, so the plasmon can be many eV wide, and another zero could have counted. Its energy hasn't been tested against measurement.", "The remaining notes are on the crystal's structure and ground state.", "A non-collinear magnetic order, of which none was calculated, may be lower.", "r²SCAN can give a metal moments that are too large, or that the real one lacks, and can choose the wrong order."], "structure": {"cell": {"a": 5.951}, "sites": [["Co", "8c", 0.25, 0.25, 0.25], ["Mn", "4a", 0, 0, 0], ["Sn", "4b", 0.5, 0.5, 0.5]], "relaxed_in": "r²SCAN", "starting_structure": "a measured one from the Crystallography Open Database"}, "values": {"unscreened_plasma_energy_of_free_electrons_eV": 5.23, "lowest_plasmon_eV": 14.9, "interband_onset_eV": null, "reflectance_percent": {"450 nm": 53, "550 nm": 49, "633 nm": 42, "650 nm": 41}, "permittivity_at_633_nm": {"ε1": 15, "ε2": 12}, "interband_ε2": {"0.5 eV": 7.4, "0.75 eV": 6.6, "1 eV": 7.7, "1.25 eV": 7.7, "1.5 eV": 6.9, "2 eV": 13, "3 eV": 23, "5 eV": 7.6}, "colour_CIELAB": {"L*": 75, "a*": 0, "b*": -6, "C*": 6}, "sunlight_absorbed_by_an_opaque_piece_percent": 49, "daylight_through_a_10_nm_film_percent": 22, "absorption_of_a_small_sphere_in_water_um2_per_um3": {"400 to 700 nm": 9.0, "700 to 1350 nm": 9.4}, "mean_interband_ε2_from_800_to_2500_nm": 7.2}, "ground_state": {"method": "r²SCAN", "program": "dft", "energy_above_hull_meV_per_atom": 0, "magnetic_order": "ferromagnetic"}, "notes_on_the_results": {"notes": ["The mean ε₁ first rises through zero at 1.30 eV, but with an ε₂ of 8.5 that is too damped to count as a plasmon. The lowest zero that is sharp, or has little loss, is the plasmon at 14.90 eV.", "Up to 8 eV, the mean ε₂ of the transitions between bands has local peaks of 28 at 2.8 eV and 9.5 at 7.4 eV. It is already over 1 at 0.3 eV, the lowest energy that is looked at, so no onset is given. A clear window, in which it stays under 1 just above the plasmon, is looked for only where the plasmon lies under 5 eV.", "Between 0.5 and 5 eV, a small sphere of it in water absorbs with its most prominent peak at 4.48 eV, where its cross-section for each volume is 54 μm² per μm³ and ε is 0.19 + 7.0i. The sphere's plasmon needs ε₁ near −3.5 and a small ε₂."]}, "run_times": {"this_property": ["r²SCAN single point with independent-particle optics (4 atoms, 16×16×16 k-mesh, 33 empty bands, spin-polarised): 4.6 min on 4 vCPUs (Intel Xeon)."]}}